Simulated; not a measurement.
{"capacitor": "A film of polar (Pca2₁) Hf₀.₅Zr₀.₅O₂ (001), 8 cation planes thick, at the polar bulk's lattice, between Al(110) electrodes", "model": "It's a periodic stack at 0 K, which starts as one domain with abrupt, coherent interfaces, though the search may move their outermost anions. One slab of the electrode joins the film's top to the next image's bottom, which shorts the capacitor. The cell's area is 79.2 Å², each plane has 6 of the film's cations, and the electrodes are strained onto it. The alloy is one ordered arrangement, with the same composition in every layer, so its gap can differ from a random alloy's. Unless a change is named, the film starts stoichiometric, with each face ending in half of a plane of O, one for each outermost cation. Polarisation is counted from the cubic fluorite's, with every O kept between its two planes of cations.", "method": "Plane-wave PAW DFT in VASP 6.6.1 at 520 eV, with 2 irreducible k-points, Gaussian smearing of 0.15 eV and no spin. For each face the learned potential PET-MAD proposed structures, from a basin-hopping search of the registry and the outermost atoms' places, at one orientation of the electrode. Where it found several low ones, they were ranked by three DFT steps each, in a film of 6 cation planes whose middle was held as in the bulk. The whole stack's atoms and its third cell vector were then relaxed in r²SCAN+rVV10, with PET-MAD proposing the steps. Every other method is a single point on that structure. A barrier is the distance from the Fermi level to the film's band edge, extrapolated to its outermost cations along the straight line of the electrostatic potential at its middle's atoms, whose slope is the field. In a polar (001) fluorite that line is fitted with a tail from each face, which falls to 31% a plane, so its field is the one that the middle would have without the faces' distortions. r²SCAN+rVV10's edges are those of a crystal that repeats the film's middle, on a Γ-centred mesh and without spin–orbit coupling. Each other method's edges are those, moved by its difference from r²SCAN+rVV10 in the bulk. r²SCAN+rVV10, PBEsol, LDA and RPBE, whose gaps are too small, are each self-consistent in the whole stack, as is TASK, whose gap is wider. The values with HSE06's edges keep r²SCAN+rVV10's potential and Fermi level in the stack. The polarisation is the Berry phase of the crystal that repeats the middle, and the displacement field adds the electrons' response to the film's field, by PBEsol's optical permittivity. A layer's offset is null where it lacks a fifth or more of the bulk's anions. A contact is a pair within 1.2 times the sum of its covalent radii, and isn't a bond where anions lie between two metals.", "known_errors": "These ideal interfaces miss our marks against measured ones, which are rough, oxidised and full of defects. Our 52 barriers with HSE06's edges are a mean of 0.6 eV (28%) off, counting three that we couldn't calculate as wholly wrong, and their changes between electrodes 0.47 eV (94%), with 71% of signs right. In GaN the Fermi level always came out too near the valence band, by up to 1.2 eV. In our own tests, HSE06 in the whole stack differed from its edges alone by a mean of 0.15 eV, and by up to 0.7 (25%). An electrode twice as thick moved two stacks' barriers by up to 0.07 eV (3%), and Quantum ESPRESSO matched VASP's PBEsol barriers to a mean of 0.01 eV (under 1%). The barriers' changes on switching also miss our mark. Eight are a mean of 0.7 eV (130%) from measured ones, which is worse than guessing no change. SrRuO₃'s screening length on BaTiO₃ is 2.1 and 3.4 times two measured ones. An electrode twice as thick moved two stacks' changes by 0.05 eV (14 and 10%). Faces of nearly the same energy can have very different barriers, and the search can miss a lower one. Between HfO₂, Hf₀.₅Zr₀.₅O₂ and ZrO₂ on one electrode, beyond the usual shift between those films, 30% of the barriers differed by over 0.25 eV (14% of their mean), and the worst by 2.5 eV, which can reverse the change on switching. So such a difference may come from the face that was found, and not from the film or electrode.", "numerical_checks": "The relaxation took 13 DFT points, and left a largest force of 0.028 eV/Å. With the faces' tails fitted, r²SCAN+rVV10's voltage across the film, as the top's barrier less the bottom's, is 0.41 V, where a plain line gives 0.30. A single point with spin ended with no moment over 0.05 µB. A finer k-mesh moves PBEsol's barriers by up to 0.043 eV (1.1% of its gap), and the voltage across the film from 0.396 to 0.416 V (by 5%).", "doubts": ["The electrode is strained by up to 6.9%.", "Some of these results are doubtful; see the notes after them."], "the_film's_bulk": {"lattice": "stress-free", "atoms_in_its_cell": 12, "that_cell's_r²SCAN+rVV10_edges_A": [5.245, 5.035, 5.057], "angles_deg": [90.0, 90.0, 90.0], "gaps_eV": {"r²SCAN+rVV10": 4.59, "PBEsol": 4.03, "LDA": 3.97, "RPBE": 4.14, "TASK": 5.33, "HSE06": 5.75}, "the_polar_phase's_r²SCAN+rVV10_polarisation_across_the_film_uC_per_cm2": 54.7, "its_PBEsol_optical_permittivity": 5.22}, "the_electrodes": {"crystal": "fcc Al", "face": "Al(110)", "r²SCAN+rVV10_bulk_a_b_c_A": [3.984, 3.984, 3.984], "principal_strains_to_fit_the_film_percent": [-5.2, -6.9], "atomic_planes": 7, "atoms_in_its_first_plane": {"Al": 8}}, "on_switching": {"about": "The downward state is the upward one inverted. Each polarity has its own lowest interfaces, so these include any change in their bonding or registry, which a real electrode may not follow. The effective screening length is ε₀ times the barrier's change over the displacement field's, and is negative where that bonding outweighs the imperfect screening.", "either_electrode": {"electron_barrier_with_the_polarisation_pointing_away_less_towards_it_eV": {"r²SCAN+rVV10": -0.41, "PBEsol": -0.4, "LDA": -0.42, "RPBE": -0.41, "TASK": -0.44, "the_methods_agree_in_sign": "yes", "PBEsol_on_a_finer_k-mesh": -0.42}, "r²SCAN+rVV10_effective_screening_length_A": -0.031}}, "polarised_upwards": {"outcome": "It stays polar, with 106% of the bulk's polarisation across its middle.", "between_the_outermost_cation_planes_A": 17.63, "barriers_at_the_bottom_and_top_eV": {"HSE06's edges on r²SCAN+rVV10's line-up": {"for_electrons": [1.39, 1.8], "for_holes": [4.39, 3.98]}, "r²SCAN+rVV10": {"for_electrons": [0.97, 1.38], "for_holes": [3.65, 3.25]}, "PBEsol": {"for_electrons": [0.78, 1.17], "for_holes": [3.28, 2.88]}, "LDA": {"for_electrons": [0.73, 1.15], "for_holes": [3.27, 2.85]}, "RPBE": {"for_electrons": [0.86, 1.28], "for_holes": [3.3, 2.89]}, "TASK": {"for_electrons": [1.2, 1.64], "for_holes": [4.15, 3.71]}, "PBEsol_on_a_finer_k-mesh": {"for_electrons": [0.8, 1.22], "for_holes": [3.25, 2.84]}}, "upward_field_in_the_film_MV_per_cm": {"r²SCAN+rVV10": 2.3, "PBEsol": 2.2, "LDA": 2.4, "RPBE": 2.3, "TASK": 2.5}, "r²SCAN+rVV10_in_the_middle": {"upward_polarisation_of_its_structure_at_no_field_uC_per_cm2": 57.8, "upward_displacement_field_uC_per_cm2": 58.8, "strain_across_the_film_percent": -0.2}, "r²SCAN+rVV10_cation_planes_from_the_bottom": {"height_A": [0.0, 2.52, 5.05, 7.58, 10.1, 12.63, 15.15, 17.63], "cations'_offset_above_their_layer's_anions_A": [null, 0.29, 0.3, 0.3, 0.31, 0.31, 0.31, null], "that_offset_in_the_bulk_A": [0.29, 0.29, 0.29, 0.29, 0.29, 0.29, 0.29, 0.29], "states_at_the_Fermi_level_per_eV_and_cation": [0.11, 0.0073, 0.00058, 6.1e-05, 0.00012, 0.002, 0.023, 0.23], "cations'_mean_Bader_charge_e": [2.44, 2.67, 2.67, 2.67, 2.67, 2.67, 2.66, 2.19]}, "r²SCAN+rVV10_interfaces": {"bottom": {"outermost_cations_to_the_electrode's_first_plane_A": 2.46, "that_plane's_buckling_A": 0.77, "outermost_non-metals'_heights_beyond_those_cations_A": {"O": [1.29, 1.34, 1.38, 1.38, 1.41, 1.42]}, "contacts_from_the_film_to_the_electrode": [{"pair": "O–Al", "per_nm2": 13.9, "shortest_and_mean_A": [1.76, 1.86]}, {"pair": "Hf–Al", "per_nm2": 8.8, "shortest_and_mean_A": [2.88, 3.14]}, {"pair": "Zr–Al", "per_nm2": 10.1, "shortest_and_mean_A": [3.06, 3.16]}], "Bader_charge_of_the_electrode's_nearer_half_e_per_nm2": 5.93, "outermost_non-metals'_mean_Bader_charges_e": {"O": -1.59}, "search": "PET-MAD relaxed 192 structures, and DFT tried 4. In J/m² over the chosen one they had 0.00, 0.02, 0.08, 0.09 in r²SCAN+rVV10, roughly, and 0.00, 0.05, 0.06, 0.07 on PET-MAD."}, "top": {"outermost_cations_to_the_electrode's_first_plane_A": 2.15, "that_plane's_buckling_A": 1.33, "outermost_non-metals'_heights_beyond_those_cations_A": {"O": [0.43, 0.51, 0.61, 0.73, 1.27, 1.32]}, "contacts_from_the_film_to_the_electrode": [{"pair": "O–Al", "per_nm2": 10.1, "shortest_and_mean_A": [1.83, 1.86]}, {"pair": "Zr–Al", "per_nm2": 13.9, "shortest_and_mean_A": [2.83, 3.06]}, {"pair": "Hf–Al", "per_nm2": 12.6, "shortest_and_mean_A": [2.85, 3.11]}], "Bader_charge_of_the_electrode's_nearer_half_e_per_nm2": 2.76, "outermost_non-metals'_mean_Bader_charges_e": {"O": -1.52}, "search": "PET-MAD relaxed 192 structures, and DFT tried 4. In J/m² over the chosen one they had 0.04, 0.00, 0.04, 0.09 in r²SCAN+rVV10, roughly, and -0.01, 0.00, 0.01, 0.05 on PET-MAD."}}, "r²SCAN+rVV10_structure": {"formula": "O96Hf24Zr24Al56", "cell_A": [[5.245, 0.0, 0.0], [0.005, 15.105, 0.0], [0.784, -6.406, 32.538]], "only_these_atoms_are_printed": "those from 0.7 Å inside the outermost cations' planes to 3.7 Å outside", "atoms_x_y_z_A": "Al 1.24 7.14 -3.00; Al 2.89 3.83 -2.60; Al 3.91 6.28 -2.50; Al 4.08 8.90 -2.50; Al 2.12 14.90 -2.32; Al 4.76 13.12 -2.29; Al 1.50 9.80 -2.26; Al 0.31 2.52 -2.23; O 1.17 1.10 -1.42; O 3.65 14.39 -1.41; O 1.40 3.74 -1.38; O 1.01 13.68 -1.38; O 4.00 3.01 -1.34; O 4.10 11.83 -1.29; Zr 2.49 7.68 -0.09; Zr 2.56 12.65 -0.08; Hf 5.09 5.00 -0.03; Hf 5.00 10.26 -0.02; Hf 5.20 15.08 0.06; Zr 2.44 2.58 0.16; O 0.78 6.62 0.61; O 3.43 5.99 0.67; Hf 0.15 7.63 17.54; Zr 2.64 10.21 17.55; Hf 0.13 12.77 17.58; Hf 0.27 2.67 17.65; Zr 2.81 4.99 17.66; Zr 2.89 15.04 17.81; O 4.55 10.91 18.07; O 2.02 6.89 18.14; O 1.94 11.98 18.24; O 4.59 6.00 18.36; O 4.12 3.59 18.91; O 1.03 9.04 18.95; Al 2.73 2.37 19.24; Al 0.31 0.30 19.24; Al 2.46 8.00 19.56; Al 4.79 9.92 19.59; Al 1.82 12.97 19.87; Al 4.58 5.04 19.97; Al 4.37 13.25 20.25; Al 1.84 4.66 20.57; Al 3.09 0.39 21.04; Al 0.65 2.33 21.31"}}, "notes_on_the_results": {"doubts": ["In this stack, the bottom electrode's planes 1, 2, 3 and 4, counted from the film, rearranged, with atoms up to 1.1 Å (rms) from its crystal's sites.", "In this stack, the top electrode's planes 1, 2, 3 and 4, counted from the film, rearranged, with atoms up to 1.0 Å (rms) from its crystal's sites."]}, "run_times": ["r²SCAN+rVV10 relaxation of the film's bulk crystal in VASP (12 atoms): 974 s on 32 vCPUs (AMD EPYC).", "r²SCAN+rVV10, PBEsol, LDA, RPBE, TASK band edges of the film's bulk crystal in VASP (12 atoms): 110 s on 32 vCPUs (AMD EPYC).", "HSE06 band edges of the film's bulk crystal in VASP (12 atoms): 2,856 s on 32 vCPUs (AMD EPYC).", "r²SCAN+rVV10 Berry phases and PBEsol optical permittivity of the film's bulk crystal in VASP (12 atoms): 1,084 s on 32 vCPUs (AMD EPYC).", "r²SCAN+rVV10 relaxation of an electrode's bulk crystal in VASP (4 atoms): 194 s on 16 vCPUs (AMD EPYC).", "search for an interface's structure with the learned potential PET-MAD, 2 runs (128 atoms): 662 to 874 s each on 32 vCPUs (AMD EPYC, Intel Xeon).", "first relaxation of a capacitor with the learned potential PET-MAD, 8 runs (164 to 200 atoms): 19 to 33 s each on 8 vCPUs (AMD EPYC, Intel Xeon).", "r²SCAN+rVV10 relaxation of a capacitor in VASP, with steps from PET-MAD, 9 runs (164 to 200 atoms): 1,684 to 9,532 s each on 32 vCPUs (AMD EPYC, Intel Xeon).", "r²SCAN+rVV10 single point of a capacitor in VASP, with Bader charges by critic2 (200 atoms): 1,277 s on 32 vCPUs (AMD EPYC).", "PBEsol, LDA, RPBE single points of a capacitor in VASP (200 atoms): 1,245 s on 32 vCPUs (AMD EPYC).", "PBEsol single point of a capacitor in VASP (200 atoms): 1,474 s on 32 vCPUs (AMD EPYC).", "r²SCAN+rVV10 single point of a capacitor with spin in VASP (200 atoms): 2,623 s on 32 vCPUs (Intel Xeon).", "TASK single point of a capacitor in VASP (200 atoms): 980 s on 32 vCPUs (Intel Xeon).", "r²SCAN+rVV10 band edges and Berry phase of a crystal that repeats the film's middle in VASP (12 atoms): 76 s on 32 vCPUs (AMD EPYC)."]}